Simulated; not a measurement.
{"formula": "Cu2AuGeS4", "space_group": "I-42m", "property": "electric field gradients and quadrupole couplings", "method": {"name": "r²SCAN", "program": "dft", "known_error": "These runs use's own PAW data, which differ from the ground state's."}, "notes": ["The gradients are for atoms at rest. Vzz is the tensor's principal value of largest size. A coupling is the size of eQVzz/h, for the isotope's tabulated quadrupole moment Q (Stone, IAEA, INDC(NDS)-0833, 2021).", "Spin–orbit coupling is left out, which can move the gradients at and beside Au. In our tests it moved some heavy elements' by next to nothing, and Bi's in Bi₂Se₃ by over half."], "caution": "Some of these results are doubtful; see the notes after them.", "structure": {"cell": {"a": 5.439, "c": 10.354}, "sites": [["Cu", "4d", 0, 0.5, 0.25], ["Au", "2a", 0, 0, 0], ["Ge", "2b", 0, 0, 0.5], ["S", "8i", 0.2328, 0.2328, 0.3683]], "relaxed_in": "r²SCAN", "starting_structure": "a calculated one from the Alexandria database"}, "values": {"sites": {"Cu": {"Vzz_1e21_V_per_m2": -0.83, "asymmetry": 0.0, "isotope": "63Cu", "quadrupole_coupling_size_MHz": 4.4, "highest_NQR_line_MHz": 2.2}, "Au": {"Vzz_1e21_V_per_m2": 8.14, "asymmetry": 0.0, "Vzz_axis": "along c", "isotope": "197Au", "quadrupole_coupling_size_MHz": 108, "highest_NQR_line_MHz": 53.8}, "Ge": {"Vzz_1e21_V_per_m2": -1.22, "asymmetry": 0.0, "isotope": "73Ge", "quadrupole_coupling_size_MHz": 5.79, "highest_NQR_line_MHz": 0.965}, "S": {"Vzz_1e21_V_per_m2": 11.3, "asymmetry": 0.35, "isotope": "33S", "quadrupole_coupling_size_MHz": 18.9, "highest_NQR_line_MHz": 9.64}}}, "ground_state": {"method": "r²SCAN", "program": "dft", "energy_above_hull_meV_per_atom": 66, "magnetic_order": "none"}, "notes_on_the_results": {"notes": ["By Löwdin's projections in the DFT code, Au's d orbitals hold 9.70 electrons, and dxy + dx²−y² − (dxz + dyz)/2 − dz² is −0.03, with z along the axis of Vzz. These counts move charge from anions to cations, so they compare only between sites with like neighbours, and to about 0.03 electron. A positive imbalance makes Vzz more positive, but uneven p orbitals, which aren't counted, often outweigh it.", "The gradient at Au is less sure than the known error says. Those of linear gold(I) were 11 to 38% too small, and those of square-planar gold(III) up to 1.9 mm/s off, most of all where the measured one is near zero.", "At Cu, Ge and S, a coarser mesh of k-points may change the gradient by up to a quarter, or by 0.04 × 10²¹ V/m² where it is small."]}, "run_times": {"this_property": ["r²SCAN single point with electric field gradients (8 atoms, 15×15×15 k-mesh): 2.7 min on 4 vCPUs (Intel Xeon).", "r²SCAN single point with electric field gradients on a coarser k-mesh as a check (8 atoms, 1,152 k-points): 20 s on 4 vCPUs (Intel Xeon).", "r²SCAN single point (8 atoms, 600 k-points): 19 s on 4 vCPUs (AMD EPYC).", "Together these used 13 vCPU-minutes."]}}